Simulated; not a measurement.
{"formula": "C15H16O4", "space_group": "P2_1", "property": "spin–orbit splittings at the band edges", "method": {"name": "r²SCAN with spin–orbit coupling", "program": "dft", "known_error": "In our tests on 11 semiconductors with no atom heavier than tellurium, r²SCAN's split-off energies were typically 5% under the measured ones (in Carrier and Wei, arXiv:cond-mat/0403409), while its gaps are usually too narrow, and its spin splittings have had only one test against measurement (Sakano et al., arXiv:1205.3005)."}, "notes": ["The bands, and so the gap, were made self-consistent with spin–orbit coupling, with no atom moved.", "Coordinates of k are in the reciprocal axes of the conventional cell.", "The remaining notes are on the crystal's structure and ground state.", "In a crystal of molecules, the gap in r²SCAN+rVV10 was typically 35 to 45% narrower than by G₀W₀ in our tests."], "values": {"r²SCAN_gap_without_the_coupling_eV": 3.37, "r²SCAN_gap_with_the_coupling_eV": 3.37, "valence_top_at": "zone-boundary point k = (0.5, 0, 0)", "conduction_bottom_at": "zone-boundary point k = (0.5, 0, −0.5)", "valence_spin_splitting_meV": 0, "valence_spin_splitting_coefficient_α_eV_Å": "under 0.05", "conduction_spin_splitting_meV": 0, "conduction_spin_splitting_coefficient_α_eV_Å": "under 0.05"}, "structure": {"cell": {"a": 4.849, "b": 8.444, "c": 15.434, "beta": 93.68}, "sites": [["C", "2a", 0.013, -0.004, 0.3684], ["C", "2a", 0.0171, 0.3282, 0.1515], ["C", "2a", 0.0305, 1, 0.8253], ["C", "2a", 0.0803, 0.5126, 0.5484], ["C", "2a", 0.0821, 0.117, 0.8953], ["C", "2a", 0.1084, 0.2537, 0.2947], ["C", "2a", 0.1049, 0.3793, 0.686], ["C", "2a", 0.2304, 0.1045, 0.3371], ["C", "2a", 0.2601, 0.426, 0.182], ["C", "2a", 0.2878, 0.4148, 0.5205], ["C", "2a", 0.3134, 0.2819, 0.6586], ["C", "2a", 0.3319, 0.3702, 0.2713], ["C", "2a", 0.3671, 0.3373, 0.9388], ["C", "2a", 0.405, 0.2992, 0.5756], ["C", "2a", 0.4578, 0.9541, 0.1068], ["H", "2a", 0.0276, 0.8124, 0.6609], ["H", "2a", 0.0189, 0.7861, 0.9146], ["H", "2a", -0.0114, 0.6025, 0.5052], ["H", "2a", 0.0338, 0.366, 0.7508], ["H", "2a", 0.1332, 0.0208, 0.7661], ["H", "2a", 0.18, 0.3919, 0.9604], ["H", "2a", 0.3556, 0.0441, 0.2909], ["H", "2a", 0.2815, 0.8953, 0.1335], ["H", "2a", 0.3702, 0.1436, 0.3912], ["H", "2a", 0.362, 0.4291, 0.4562], ["H", "2a", 0.4107, 0.4743, 0.1407], ["H", "2a", 0.406, 0.1932, 0.702], ["H", "2a", 0.3771, 0.0431, 0.0607], ["H", "2a", 0.4213, 0.5136, 0.8408], ["H", "2a", 0.4806, 0.2817, 0.9943], ["H", "2a", 0.4313, 0.7242, 0.4459], ["O", "2a", 0.0433, 0.6254, 0.0391], ["O", "2a", 0.0473, 0.7178, 0.7854], ["O", "2a", 0.2899, 0.2129, 0.8767], ["O", "2a", 0.4694, 0.9068, 0.6814]], "relaxed_in": "r²SCAN+rVV10", "starting_structure": "a measured one from the Crystallography Open Database"}, "ground_state": {"method": "r²SCAN+rVV10", "program": "dft", "energy_above_hull_meV_per_atom": 217, "magnetic_order": "none"}, "notes_on_the_results": {"notes": ["Without the coupling, neither edge is a threefold level that lies clear of the other bands, so no split-off energy is given.", "Spins at the valence edge: the band's two branches lie within 1 meV of each other. Near the zone-boundary point k = (0.5, 0, 0) they have no splitting that is linear in k, or one with a coefficient under 0.05 eV Å.", "Spins at the conduction edge: the band's two branches lie within 1 meV of each other. Near the zone-boundary point k = (0.5, 0, −0.5) they have no splitting that is linear in k, or one with a coefficient under 0.05 eV Å.", "The remaining notes are on the crystal's structure and ground state.", "Its volume ends 6% smaller than in the measured structure from which it began. The calculation leaves out thermal and zero-point expansion."]}, "run_times": {"this_property": ["r²SCAN single point, 2 runs (70 atoms): 6 s (16 k-points) and 39 s (72 k-points) on 16 vCPUs.", "r²SCAN single point with band energies, 3 runs (70 atoms, 16 k-points): from 20 s (bands at 48 k-points) to 69 s (bands at 52 k-points) on 16 vCPUs, summing to 2.1 min.", "r²SCAN+SOC single point with band energies (70 atoms, 16 k-points, with a search for the band edges over many further k-points): 8.1 min on 16 vCPUs (Intel Xeon).", "Together these used 2.9 vCPU-hours."]}}